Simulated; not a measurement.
{"formula": "C10H7Br3N2O", "space_group": "P-1", "property": "relaxed structure and formation energy", "method": {"name": "r²SCAN+rVV10", "program": "dft", "known_error": "On molecular and organic crystals with hydrogen in our tests, none with a Hubbard U, it put 14 formation energies 0.1 eV per atom below their measured enthalpies, and made volumes 5% too small, on average. Its competing phases and elements may have used any of our builds. Put on one zero, their energies agreed within 0.13 meV per atom in nine of ten, but about one magnetic run in fifty ended in another state."}, "notes": ["The hull is built from a list of measured and predicted phases of these elements, in the same method. Most of those were relaxed by a learned potential and then loosely by DFT, which in a few left the potential's cell as it was.", "The formation energy leaves out zero-point energy, which matters with so much hydrogen.", "The cohesive energy is relative to free atoms, and not to free molecules.", "An organic compound can lie far above the hull and still keep, since its bonds change only over high barriers.", "The groups are judged by their atoms' distances, and leave out bonds to metals.", "A label such as C1 counts that element's sites, in the structure's order.", "The formation energy is relative to graphite, H₂ molecules, O₂ molecules, N₂ molecules and solid Br₂.", "Our list of phases has no other structure of this formula, so none was compared.", "In a crystal of molecules, the gap in r²SCAN+rVV10 was typically 35 to 45% narrower than by G₀W₀ in our tests."], "values": {"formation_energy_eV_per_atom": -0.002, "energy_above_hull_meV_per_atom": 366, "cohesive_energy_eV_per_atom": 4.8, "band_gap_eV": 2.46, "gap_is_direct": true, "least_direct_gap_eV": 2.46, "density_g_per_cm3": 2.4, "volume_Å3_per_atom": 12.34, "magnetic_order": "none", "covalent_groups_of_non_metals_per_formula_unit": {"C10H7Br3N2O": 1}, "dimensions_of_bonding": 0, "is_polar": false, "nearest_neighbours_Å": {"C–H": 1.08, "O–N": 1.26, "C–N": 1.32, "C–C": 1.37, "C–Br": 1.9}, "neighbours": {"C1 and C2": "2 H at 1.08 to 1.09 Å (111 to 112° apart), 1 C at 1.47 to 1.49 Å and 1 Br at 1.98 to 2.00 Å (C–C–Br 110 to 112°)", "C3, C4, C5 and C6": "1 N at 1.32 to 1.39 Å and 2 C at 1.40 to 1.49 Å", "C7, C8 and C10": "1 H at 1.08 Å and 2 C at 1.37 to 1.41 Å (C–C–C 119°)", "C9": "2 C at 1.37 and 1.41 Å (123° apart) and 1 Br at 1.90 Å", "H1, H2, H3, H4, H5, H6 and H7": "1 C at 1.08 to 1.09 Å", "O": "1 N at 1.26 Å", "N1": "2 C at 1.32 and 1.35 Å (117° apart)", "N2": "1 O at 1.26 Å and 2 C at 1.36 and 1.39 Å", "Br1, Br2 and Br3": "1 C at 1.90 to 2.00 Å"}, "lowest_mixture_of_other_formulas": [{"formula": "C", "share_of_atoms": 0.413}, {"formula": "NH4Br", "space_group": "P-43m", "share_of_atoms": 0.293, "formation_energy_eV_per_atom": -0.6, "structure_is_from": "the Materials Project"}, {"formula": "NH4Br3", "space_group": "Pnma", "share_of_atoms": 0.217, "formation_energy_eV_per_atom": -0.467, "structure_is_by_analogy": true}, {"formula": "CO2", "space_group": "Pa-3", "share_of_atoms": 0.065, "formation_energy_eV_per_atom": -1.384, "structure_is_from": "the Materials Project"}, {"formula": "N2", "space_group": "P4_2/mnm", "share_of_atoms": 0.011, "formation_energy_eV_per_atom": -0.047, "structure_is_from": "the Materials Project"}], "energy_above_that_mixture_meV_per_atom": 366}, "measured": ["Measured at 93 K: a = 7.483 Å, b = 7.692 Å, c = 10.345 Å, α = 100.41°, β = 93.10° and γ = 95.46° (Journal of Organic Chemistry, 2007; COD 4022762). The relaxed volume is 2.4% smaller. In the measured cell, the relaxed fractional coordinates put every atom but H within 0.07 Å of its measured place, and every H within 0.21 Å. A measured place of H is often rough, above all where it was found with X-rays, which hardly see H and put it too near the atom that it is bonded to.", "Measured: volume 12.64 Å³/atom (93 K, diffraction)."], "structure": {"cell": {"a": 7.353, "b": 7.694, "c": 10.259, "alpha": 100.14, "beta": 92.89, "gamma": 95.28}, "sites": [["C", "2i", 0.0332, 0.1695, 0.3677], ["C", "2i", 0.0704, 0.5166, 0.2623], ["C", "2i", 0.1054, 0.1838, 0.2365], ["C", "2i", 0.1217, 0.3478, 0.1908], ["C", "2i", 0.2175, 0.0396, 0.0489], ["C", "2i", 0.2403, 0.197, 0.9958], ["C", "2i", 0.2683, 0.8818, 0.9741], ["C", "2i", 0.3148, 0.2002, 0.8734], ["C", "2i", 0.3379, 0.8873, 0.8532], ["C", "2i", 0.3635, 0.0449, 0.8018], ["H", "2i", 0.0098, 0.9685, 0.6295], ["H", "2i", 0.0201, 0.4994, 0.6598], ["H", "2i", 0.015, 0.5957, 0.1949], ["H", "2i", 0.074, 0.7465, 0.6025], ["H", "2i", 0.2519, 0.7615, 0.0151], ["H", "2i", 0.3352, 0.3249, 0.8385], ["H", "2i", 0.4235, 0.0434, 0.7075], ["O", "2i", 0.2096, 0.4952, 0.0254], ["N", "2i", 0.15, 0.034, 0.1686], ["N", "2i", 0.1895, 0.3523, 0.0702], ["Br", "2i", 0.2324, 0.2416, 0.5095], ["Br", "2i", 0.2882, 0.671, 0.3564], ["Br", "2i", 0.4051, 0.6764, 0.7499]], "relaxed_in": "r²SCAN+rVV10", "before_relaxation": {"source": "a measured one from the Crystallography Open Database", "space_group": "P-1", "cell": {"a": 7.483, "b": 7.692, "c": 10.345, "alpha": 100.41, "beta": 93.1, "gamma": 95.46}, "sites": [["C", "2i", 0.0356, 0.1683, 0.3637], ["C", "2i", 0.0731, 0.5198, 0.2616], ["C", "2i", 0.1078, 0.1838, 0.2338], ["C", "2i", 0.1258, 0.3492, 0.1896], ["C", "2i", 0.2195, 0.042, 0.0463], ["C", "2i", 0.244, 0.2003, 0.9961], ["C", "2i", 0.2699, 0.8835, 0.9704], ["C", "2i", 0.321, 0.2062, 0.8765], ["C", "2i", 0.3395, 0.8913, 0.852], ["C", "2i", 0.3678, 0.0508, 0.8036], ["H", "2i", 0.0155, 0.9558, 0.6384], ["H", "2i", 0.0179, 0.5051, 0.6763], ["H", "2i", 0.018, 0.5846, 0.198], ["H", "2i", 0.0619, 0.754, 0.6195], ["H", "2i", 0.2554, 0.7744, 0.0013], ["H", "2i", 0.3407, 0.3153, 0.8461], ["H", "2i", 0.4186, 0.0513, 0.7215], ["O", "2i", 0.2139, 0.5, 0.0282], ["N", "2i", 0.1515, 0.034, 0.165], ["N", "2i", 0.194, 0.3547, 0.0719], ["Br", "2i", 0.2283, 0.2376, 0.5059], ["Br", "2i", 0.2835, 0.6703, 0.3605], ["Br", "2i", 0.4056, 0.6808, 0.7472]]}}, "notes_on_the_results": {"notes": ["DFT reaches this structure both by itself and after a learned potential has taken the relaxation's first steps. No distortion of lower symmetry was looked for, except any that an order of spins or orbitals brings, so the crystal may be unstable against one.", "The strongest bonds, judged by their lengths, form separate C₁₀H₇ON₂Br₃ groups, and the shortest contact between those is H–O at 2.07 Å. Between atoms other than H it is C–O at 3.11 Å.", "No moments survive from a start with parallel spins.", "The band gap is direct, at the zone-boundary point k = (0.5, 0, 0). The valence bands are as high at a point near k = (−0.37, 0.12, 0.12), to within 0.01 eV. The conduction bands are as low at a point near k = (0.5, 0, −0.17), to within 0.01 eV. Here k is in the reciprocal axes of the conventional cell."]}, "run_times": {"relaxation_and_ground_state": ["The learned potential PET-MAD, first guess at the structure, which DFT may not use (46 atoms): 29 s on 4 vCPUs (Intel Xeon).", "r²SCAN+rVV10 single point, 2 runs (46 atoms, 18 k-points, spin-polarised): 9 to 21 s each on 16 vCPUs (Intel Xeon).", "r²SCAN+rVV10 relaxation, 3 runs (46 atoms): from 29 s (12 k-points, 11 steps) to 52 s (18 k-points, 15 steps) on 16 vCPUs (Intel Xeon), summing to 1.9 min.", "r²SCAN+rVV10 single point with band energies, 2 runs (46 atoms, 18 k-points): 26 s (bands at 82 k-points) and 29 s (bands at 23 k-points) on 16 vCPUs (Intel Xeon).", "Together these used 55 vCPU-minutes."]}}